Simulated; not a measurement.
{"formula": "Cu3TiTe3Se", "space_group": "R3m", "property": "electric field gradients and quadrupole couplings", "method": {"name": "r²SCAN+rVV10", "program": "dft", "known_error": "In our tests on 74 crystals, 83 quadrupole couplings of various elements lay typically 10% from the measured ones, and within 25% four times in five, though small ones can be far off."}, "notes": ["The gradients are for atoms at rest. Vzz is the tensor's principal value of largest size. A coupling is the size of eQVzz/h, for the isotope's tabulated quadrupole moment Q (Stone, IAEA, INDC(NDS)-0833, 2021).", "Spin–orbit coupling is left out, which can move the gradients at and beside Te. In our tests it moved some heavy elements' by next to nothing, and Bi's in Bi₂Se₃ by over half."], "caution": "Some of these results are doubtful; see the notes after them.", "values": {"sites": {"Cu": {"Vzz_1e21_V_per_m2": -1.7, "asymmetry": 0.74, "Vzz_axis": "at 28° to its shortest bond (to Se)", "isotope": "63Cu", "quadrupole_coupling_size_MHz": 9.03, "highest_NQR_line_MHz": 4.9}, "Ti": {"Vzz_1e21_V_per_m2": 0.0}, "Te": {"Vzz_1e21_V_per_m2": -18.8, "asymmetry": 0.36}, "Se": {"Vzz_1e21_V_per_m2": -12.1, "asymmetry": 0.0}}}, "structure": {"cell": {"a": 8.229, "c": 9.925}, "sites": [["Cu", "9b", 0.1629, 0.8371, 0], ["Ti", "3a", 0, 0, 0.1747], ["Te", "9b", 0.1756, 0.8244, 0.2596], ["Se", "3a", 0, 0, 0.9308]], "relaxed_in": "r²SCAN+rVV10", "starting_structure": "a guess, made by putting other elements into another crystal's structure, and relaxing or resizing it with learned potentials"}, "ground_state": {"method": "r²SCAN+rVV10", "program": "dft", "energy_above_hull_meV_per_atom": 27, "magnetic_order": "none"}, "notes_on_the_results": {"notes": ["By Löwdin's projections, Cu's d orbitals hold 9.73 electrons, and dxy + dx²−y² − (dxz + dyz)/2 − dz² is +0.02, with z along the axis of Vzz. These counts move charge from anions to cations, so they compare only between sites with like neighbours, and to about 0.03 electron. A positive imbalance makes Vzz more positive, but uneven p orbitals, which aren't counted, often outweigh it.", "At Ti, Vzz is under 0.005 in size, and is counted as zero.", "At Te and Se, a coarser mesh of k-points may change the gradient by up to a quarter, or by 0.04 × 10²¹ V/m² where it is small."]}, "run_times": {"this_property": ["r²SCAN+rVV10 single point with electric field gradients, 2 runs (8 atoms): 23 s (1,024 k-points) and 32 s (2,000 k-points) on 16 vCPUs (AMD EPYC).", "r²SCAN+rVV10 single point (8 atoms, 500 k-points): 46 s on 4 vCPUs (Intel Xeon).", "Together these used 18 vCPU-minutes."]}}